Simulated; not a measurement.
{"formula": "C16H24Cl6N2Pt", "space_group": "P-1", "property": "orbital make-up of the electronic states", "method": {"name": "r²SCAN+rVV10, with Löwdin's projections of the states", "program": "our DFT code", "known_error": "In our tests on 61 crystals, our DFT code and VASP agreed within 0.05 eV on a centre and 1 point on a share nine times in ten, but another choice of orbitals often changes a share by 10 to 60% of itself, and typically moves a centre by 0.1 eV, or by 0.3 for an early metal's d and 0.7 for a metal's p."}, "notes": ["Our DFT code projects the states on free atoms' orbitals, made orthogonal by Löwdin's method, and our own script averages over energy, so counts and shares are approximate.", "A shell's centre is the mean energy of the middle 80% of its filled states, over all its element's atoms, and its marks are the means around their 10% and 90% points. Its count includes its share of the bonds, so a formally empty shell has one too.", "Energies are from the valence-band top, and states are counted down to −12 eV. A shell may have gaps between its marks, so its centre is a mean and needn't be a level. Weight in a distant band can pull a mark far out, and the centre too.", "The shares of the highest filled and the lowest empty state are means over any states that are degenerate with them. Those within 0.3 eV can differ, since a flatter band nearby can outweigh that state.", "The rest of the states lies in shells that aren't named, such as most elements' outer s, or in no orbital, as between the atoms. Most metals' empty p shells aren't projected on, so their neighbours' counts and shares take in part of that weight.", "These states are calculated without spin–orbit coupling, which would split Pt 5d.", "The remaining notes are on the crystal's structure and ground state.", "In a crystal of molecules, the gap in r²SCAN+rVV10 was typically 35 to 45% narrower than by G₀W₀ in our tests.", "With spin–orbit coupling a gap in r²SCAN+rVV10 is usually too narrow, so it needn't be nearer the real one than the gap without."], "caution": "Some of these results are doubtful; see the notes after them.", "values": {"filled_shells": {"N 2p": {"electrons_per_atom": 3.5, "centre_eV": -6.47, "lower_mark_eV": -10.4, "upper_mark_eV": -2.0}, "H 1s": {"electrons_per_atom": 0.6, "centre_eV": -4.75, "lower_mark_eV": -9.0, "upper_mark_eV": -2.8}, "Pt 5d": {"electrons_per_atom": 8.0, "centre_eV": -3.15, "lower_mark_eV": -4.8, "upper_mark_eV": -0.1}, "C 2p": {"electrons_per_atom": 2.8, "centre_eV": -4.43, "lower_mark_eV": -7.9, "upper_mark_eV": -1.4}, "Cl 3p": {"electrons_per_atom": 5.4, "centre_eV": -1.49, "lower_mark_eV": -4.3, "upper_mark_eV": -0.2}}, "shares_within_0.3_eV_of_the_valence_band_top_percent": {"Cl 3p": 68, "Pt 5d": 25, "C 2p": 5, "the rest": 1}, "shares_within_0.3_eV_of_the_conduction_band_bottom_percent": {"Cl 3p": 54, "Pt 5d": 39, "C 2p": 1, "H 1s": 1, "the rest": 6}, "shares_of_the_highest_filled_state_percent": {"Cl 3p": 63, "Pt 5d": 27, "C 2p": 8, "the rest": 1}, "shares_of_the_lowest_empty_state_percent": {"Cl 3p": 52, "Pt 5d": 40, "C 2p": 1, "H 1s": 1, "the rest": 6}}, "structure": {"cell": {"a": 7.315, "b": 8.998, "c": 9.417, "alpha": 98.99, "beta": 109, "gamma": 109.21}, "sites": [["N", "2i", 0.2771, 0.7807, 0.6737], ["H", "2i", 0.1581, 0.443, 0.1861], ["H", "2i", 0.1332, 0.0246, 0.6558], ["H", "2i", 0.2024, 0.5682, 0.8314], ["H", "2i", 0.149, 0.6258, 0.1366], ["H", "2i", 0.2454, 0.8793, 0.3432], ["H", "2i", 0.2568, 0.439, 0.4622], ["H", "2i", 0.2758, 0.1031, 0.5432], ["H", "2i", 0.2848, 0.8301, 0.7827], ["H", "2i", 0.2423, 0.4151, 0.7169], ["H", "2i", 0.3917, 0.6102, 0.2228], ["H", "2i", 0.4099, 0.108, 0.7413], ["H", "2i", 0.4606, 0.599, 0.8499], ["Pt", "1a", 0, 0, 0], ["C", "2i", 0.2334, 0.5772, 0.2226], ["C", "2i", 0.2507, 0.6498, 0.3824], ["C", "2i", 0.2562, 0.8077, 0.4257], ["C", "2i", 0.2617, 0.5619, 0.4925], ["C", "2i", 0.2692, 0.873, 0.5732], ["C", "2i", 0.2724, 0.0372, 0.6305], ["C", "2i", 0.2761, 0.6292, 0.6401], ["C", "2i", 0.2948, 0.5471, 0.7659], ["Cl", "2i", 0.1656, 0.227, 0.9274], ["Cl", "2i", 0.1888, 0.1559, 0.2637], ["Cl", "2i", 0.2701, 0.9123, 0.0155]], "relaxed_in": "r²SCAN+rVV10", "starting_structure": "a measured one from the Crystallography Open Database"}, "ground_state": {"method": "r²SCAN+rVV10", "program": "our DFT code", "energy_above_hull_meV_per_atom": 91, "magnetic_order": "none"}, "notes_on_the_results": {"notes": ["What a shell has below the lowest energy that is counted, as in the 2s bands of N, O and F, is left out, so its count can be short. That limit may run through a band here, so the marks and centres of N 2p may depend on it.", "The remaining notes are on the crystal's structure and ground state.", "Its volume ends 6% smaller than in the measured structure from which it began. The calculation leaves out thermal and zero-point expansion."]}, "run_times": {"this_property": ["Our DFT code, r²SCAN+rVV10 single point with density of states (49 atoms, 36 k-points, 441-point k-mesh for the density of states): 2.0 min on 16 vCPUs (Intel Xeon)."]}}